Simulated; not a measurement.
{"formula": "Nb3Sb2S6", "space_group": "P6_3/mcm", "property": "optical response and colour of a metal", "method": {"name": "r²SCAN", "program": "dft", "known_error": "In our tests on 21 metals, its reflectance near 633 nm missed the measured one by 4 percentage points in the median, but by 19 to 28 in copper, TiN and AuAl₂, and in an earlier test by 38 in VN."}, "notes": ["The spectrum is that of independent particles, without local fields or spin–orbit coupling. The free electrons' damping isn't calculated, but taken as 0.1 eV. The transitions between bands are smeared by 0.1 eV, and their lifetimes, which would smooth peaks and dips, are left out.", "A reflectance is a flat surface's at normal incidence, and the colour is that of its mirror reflection in daylight. They and ε are means over polarisations. The film is free-standing and has that mean ε, and the sunlight is AM1.5G. The sphere is far smaller than the wavelength, and a value for a range is a mean over photon energy. The dip is the lowest clear local minimum from 390 to 750 nm, and its place is only rough.", "The lowest plasmon is taken as the first energy at which ε₁ rises through zero with an ε₂ under 2, or under 5 if that zero is sharp. The strongest peak of energy loss can lie far higher. Over 8 eV ε₁ often grazes zero, so the plasmon can be many eV wide, and another zero could have counted. Its energy hasn't been tested against measurement."], "structure": {"cell": {"a": 5.748, "c": 17.086}, "sites": [["Nb", "6g", 0.3263, 0, 0.25], ["Sb", "4d", "1/3", "2/3", 0], ["S", "4e", 0, 0, 0.1566], ["S", "8h", "1/3", "2/3", 0.1598]], "relaxed_in": "r²SCAN", "starting_structure": "a guess, made by putting other elements into another crystal's structure, and relaxing or resizing it with learned potentials"}, "values": {"unscreened_plasma_energy_of_free_electrons_eV": 2.42, "least_unscreened_plasma_energy_over_polarisations_eV": 2.11, "polarisation_of_plasmon_and_onset": "across c", "lowest_plasmon_eV": 20.1, "interband_onset_eV": null, "reflectance_percent": {"450 nm": 38, "550 nm": 38, "633 nm": 41, "650 nm": 41}, "permittivity_at_633_nm": {"ε1": 9.6, "ε2": 13}, "dip_in_reflectance": {"wavelength_nm": 520, "reflectance_percent": 36}, "interband_ε2": {"0.5 eV": 2.0, "0.75 eV": 5.8, "1 eV": 6.3, "1.25 eV": 9.2, "1.5 eV": 9.5, "2 eV": 12, "3 eV": 12, "5 eV": 11}, "colour_CIELAB": {"L*": 68, "a*": 4, "b*": 0, "C*": 4}, "sunlight_absorbed_by_an_opaque_piece_percent": 61, "daylight_through_a_10_nm_film_percent": 37, "width_of_hyperbolic_range_eV": 0.0, "absorption_of_a_small_sphere_in_water_um2_per_um3": {"400 to 700 nm": 11, "700 to 1350 nm": 3.7}, "mean_interband_ε2_from_800_to_2500_nm": 6.8}, "ground_state": {"method": "r²SCAN", "program": "dft", "energy_above_hull_meV_per_atom": 20, "magnetic_order": "none"}, "notes_on_the_results": {"notes": ["The free electrons' plasma energy is 2.42 eV (2.6 across c and 2.1 along c). The plasmon is given for light polarised across c, where the crystal conducts best. That polarisation's ε₁ first rises through zero at 0.55 eV, but with an ε₂ of 7.0 that is too damped to count as a plasmon. The lowest zero that is sharp, or has little loss, is the plasmon at 20.10 eV. By axis, the lowest plasmons are: none under 8 eV (a zero at 0.55 eV is too damped) across c and 0.68 eV along c.", "Up to 8 eV, the mean ε₂ of the transitions between bands has local peaks of 12 at 1.9 eV, 13 at 3.1 eV and 12 at 4.8 eV. For light polarised across c, the ε₂ of the transitions between bands is already over 1 at 0.3 eV, the lowest energy that is looked at, so no onset is given. A clear window, in which it stays under 1 just above the plasmon, is looked for only where the plasmon lies under 5 eV.", "Between 0.5 and 5 eV, a small sphere of it in water absorbs with its most prominent peak at 4.00 eV, where its cross-section for each volume is 45 μm² per μm³ and ε is −0.51 + 5.6i for the polarisation that absorbs most. The sphere's plasmon needs ε₁ near −3.5 and a small ε₂.", "From 5.22 eV to 5.78 eV, ε₁ is negative for one polarisation and positive for another, and that is the widest of several such stretches. But to count as hyperbolic it has to be larger in size than ε₂ in both, and no such range is 0.05 eV wide. Within that stretch it comes nearest at 5.68 eV, where ε is −0.94 + 7.5i across c and 1.9 + 14i along c."]}, "run_times": {"this_property": ["r²SCAN single point with independent-particle optics (22 atoms, 192 k-points, 274 bands, k·p interpolation between the k-points): 49 s on 16 vCPUs (Intel Xeon)."]}}